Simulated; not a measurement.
{"property": "energy of a planar fault", "host": "Ru", "host_structure": "hcp", "fault": "I1 stacking fault on (0 0 0 1)", "condition": "+3% of normal strain", "series": ["The I1 stacking fault on (0 0 0 1) in hcp Ru, by normal strain"], "definition": "The energy is the excess over the perfect crystal, for each unit of the fault's area. The strain lies along the normal, with the plane's lattice held. Every functional's energy is at r²SCAN's constant normal stress, and counts the work done against that, which is most of the strain's effect, so their agreement on it says little.", "method": "r²SCAN, with plane waves and PAW, in a periodic cell of 11 atoms with no vacuum, and one fault in its 24 Å. The stacking defines the structure, so none was searched for. The atoms and the cell relaxed along the normal, keeping the threefold symmetry. The plane waves faded out smoothly about a cutoff of 450 eV, with Gaussian smearing of 0.2 eV, and energies are taken to zero width. It was relaxed on 23×23×3 (generalised) k-points, and its energy is on 41×41×5 (generalised). The DFT code's search for lower electronic states ran on each final structure, and included magnetic ones. PBEsol, RPBE and LDA repeated it as single points on r²SCAN's structures, at 360, 360 and 360 eV. The structures were scaled by 0.996 for PBEsol, 1.011 for RPBE and 0.990 for LDA, which brings the pure host to that functional's own volume. There is no spin–orbit coupling, and no vibration or temperature. Neighbours are listed out to 3.22 Å, or to 1.22 times the nearest one's distance if that is more.", "known_errors": "Against measured intrinsic faults in eight fcc metals, three of them from compilations, the median error was 7% (11 mJ/m²) in r²SCAN, 9% in PBEsol and 21% in RPBE. Other stackings weren't checked, nor any hcp metal but Co. Cells half as long again moved 14 faults' energies by 1.2 mJ/m² (0.5%) on average, and at most by 9 (2.5%). A metal's expansion is an estimate, corrected by the finer mesh's stress and a guessed stiffness, and can differ by 0.05 Å from its relaxed structure's. The effect of strain or of carriers hasn't been checked against measurements.", "fault_energy_mJ_per_m2": {"r2SCAN": 282, "PBEsol": 280, "RPBE": 238, "LDA": 294}, "agreement": "The methods agree on the sign. They span 56, or 20% of their mean size.", "at_the_fault_r2SCAN": {"energy_for_each_cell_of_the_plane_meV": 111.6, "area_of_that_cell_ang2": 6.33, "on_the_coarser_mesh_mJ_per_m2": 284, "expansion_along_the_normal_ang": 0.04, "layers_by_cubic_or_hexagonal_stacking": "hhhhhchhhhh", "nearest_inequivalent_atoms": [{"element": "Ru", "height_ang": -4.4, "stacking": "hexagonal", "neighbours_ang": "3 Ru at 2.669, 3 Ru at 2.696, 6 Ru at 2.704", "bader_charge_e": 0.01}, {"element": "Ru", "height_ang": -2.24, "stacking": "hexagonal", "neighbours_ang": "3 Ru at 2.669, 6 Ru at 2.704, 3 Ru at 2.730", "bader_charge_e": 0.0}, {"element": "Ru", "height_ang": 0.0, "stacking": "cubic", "neighbours_ang": "6 Ru at 2.704, 6 Ru at 2.730", "bader_charge_e": -0.01}]}, "perfect_crystal_r2SCAN": {"space_group": "P6_3/mmc (194)", "unstrained_cell_to_which_the_indices_refer": {"a_ang": 2.704, "b_ang": 2.704, "c_ang": 4.263, "alpha": 90.0, "beta": 90.0, "gamma": 120.0}, "bulk_modulus_at_fixed_shape_and_sites_GPa": 338, "stress_xx_yy_zz_GPa_tension_positive": [4.9, 4.9, 18.4], "atoms": [{"element": "Ru", "neighbours_ang": "6 Ru at 2.694, 6 Ru at 2.704", "bader_charge_e": 0.0}]}, "structure_r2SCAN": {"space_group": "R-3m (166)", "cell_ang": [[2.704, 0.0, 0.0], [1.352, 2.342, 0.0], [-1.352, 0.781, 24.191]], "atoms_ang": ["Ru 0.000 0.000 -0.024", "Ru 1.352 0.781 2.169", "Ru 1.352 2.342 4.374", "Ru 1.352 0.781 6.572", "Ru 1.352 2.342 8.737", "Ru 1.352 0.781 10.976", "Ru 0.000 1.561 13.215", "Ru 1.352 0.781 15.380", "Ru 0.000 1.561 17.579", "Ru 1.352 0.781 19.784", "Ru 0.000 1.561 21.976"]}, "run_times": ["r²SCAN relaxation of the perfect crystal, in the DFT code (2 atoms): 19 s on 8 vCPUs (AMD EPYC).", "r²SCAN relaxation of a fault, with single points of it and of the perfect crystal, in the DFT code (11 atoms): 213 s on 16 vCPUs (AMD EPYC).", "PBEsol search for the perfect crystal's volume, in the DFT code (2 atoms): 7 s on 8 vCPUs (AMD EPYC).", "PBEsol single points on r²SCAN's structures, in the DFT code (11 atoms): 71 s on 16 vCPUs (AMD EPYC).", "RPBE search for the perfect crystal's volume, in the DFT code (2 atoms): 9 s on 8 vCPUs (AMD EPYC).", "RPBE single points on r²SCAN's structures, in the DFT code (11 atoms): 76 s on 16 vCPUs (AMD EPYC).", "LDA search for the perfect crystal's volume, in the DFT code (2 atoms): 7 s on 8 vCPUs (AMD EPYC).", "LDA single points on r²SCAN's structures, in the DFT code (11 atoms): 69 s on 16 vCPUs (AMD EPYC)."]}